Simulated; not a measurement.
{"formula": "KInS2", "space_group": "I4/mcm", "property": "spin–orbit splittings at the band edges", "method": {"name": "r²SCAN with spin–orbit coupling", "program": "dft", "known_error": "In our tests on 11 semiconductors with no atom heavier than tellurium, r²SCAN's split-off energies were typically 5% under the measured ones (in Carrier and Wei, arXiv:cond-mat/0403409), while its gaps are usually too narrow, and its spin splittings have had only one test against measurement (Sakano et al., arXiv:1205.3005)."}, "notes": ["The bands, and so the gap, were made self-consistent with spin–orbit coupling, with no atom moved.", "The crystal has an inversion, which with time reversal keeps every level twofold, so no band's spins are split.", "The remaining notes are on the crystal's structure and ground state.", "The gap in r²SCAN is typically 20 to 30% too narrow, by our tests."], "caution": "The crystal's structure or ground state is in some doubt; see the notes after the results.", "values": {"r²SCAN_gap_without_the_coupling_eV": 2.72, "r²SCAN_gap_with_the_coupling_eV": 2.72, "valence_top_at": "Γ", "conduction_bottom_at": "Γ", "valence_spin_splitting_meV": 0, "valence_spin_splitting_coefficient_α_eV_Å": 0, "conduction_spin_splitting_meV": 0, "conduction_spin_splitting_coefficient_α_eV_Å": 0}, "structure": {"cell": {"a": 7.809, "c": 6.718}, "sites": [["K", "4a", 0, 0, 0.25], ["In", "4b", 0, 0.5, 0.25], ["S", "8h", 0.1676, 0.6676, 0]], "relaxed_in": "r²SCAN", "starting_structure": "a calculated one from the Materials Cloud three-dimensional crystals database, as copied in the data set Massive Atomic Diversity"}, "ground_state": {"method": "r²SCAN", "program": "dft", "energy_above_hull_meV_per_atom": 25, "magnetic_order": "none"}, "notes_on_the_results": {"notes": ["Without the coupling, neither edge is a threefold level that lies clear of the other bands, so no split-off energy is given.", "The remaining notes are on the crystal's structure and ground state.", "The crystal lies 25 meV per atom above another structure of this formula, a measured one (COD 8104474) in space group C2/c."]}, "run_times": {"this_property": ["r²SCAN+SOC single point with band energies (8 atoms, 45 k-points, with a search for the band edges over many further k-points): 9 s on 16 vCPUs (AMD EPYC)."]}}